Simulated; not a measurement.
{"formula": "InAsSe3", "space_group": "Cmc2_1", "property": "large polarons", "method": {"name": "r²SCAN+rVV10, by Fröhlich's model and Feynman's solution of it, from the band masses, the Born charges and the vibrations at Γ, with the response to a field in r²SCAN", "program": "dft", "known_error": "In our tests on six simple semiconductors and halides, the electrons' coupling lay within 20% of the value that follows from measurements in five (listed by Devreese, arXiv:cond-mat/0004497) and was half of it in CuCl (whose measured phonon we took from memory), and holes, edges of d or f bands and compounds of Pb, Bi or Po weren't tested."}, "notes": ["Spin–orbit coupling is left out. Where an edge is made of the levels of In or As or Se, other than s levels, it can change that carrier's mass severalfold, and the other values change with the mass.", "Masses are in electron masses, at the polar phonons' energy from each band edge, and α is the Fröhlich coupling. The model leaves out short-range forces, which can trap a carrier whatever its α.", "Here k is in the reciprocal vectors of the cell that is given."], "caution": "Some of these results are doubtful; see the notes after them.", "values": {"electron_frohlich_coupling": 0.616, "electron_polaron_binding_meV": 13, "electron_polaron_mass_m_e": 0.25, "hole_frohlich_coupling": 0.993, "hole_polaron_binding_meV": 21, "hole_polaron_mass_m_e": 0.69, "mean_longitudinal_polar_phonon_meV": 22}, "structure": {"cell": {"a": 3.855, "b": 19.414, "c": 6.598}, "sites": [["In", "4a", 0, 0.162, 0], ["As", "4a", 0, 0.3522, 0.0001], ["Se", "4a", 0, 0.0791, 0.3424], ["Se", "4a", 0, 0.2502, 0.6535], ["Se", "4a", 0, 0.4164, 0.3236]], "relaxed_in": "r²SCAN+rVV10", "starting_structure": "a calculated one from the Alexandria database"}, "ground_state": {"method": "r²SCAN+rVV10", "program": "dft", "energy_above_hull_meV_per_atom": 4, "magnetic_order": "none"}, "notes_on_the_results": {"notes": ["ε∞ is 11.97 and ε₀ is 34.2, and 1/ε∞ − 1/ε₀, as a mean over directions, is 0.0499. The longitudinal polar modes that screen most lie between 14 and 30 meV.", "Electrons, at a point near k = (0, 0.33, 0): the conductivity mass is 0.23, and α uses ⟨√m⟩² = 0.24. Summed over the polar modes, α is 0.62, and with a mean phonon of 22 meV the length √(ħ/2mω) is 27.1 Å. The polaron is bound by 13.4 meV, and its mass is 0.25.", "Holes, at a point near k = (0.19, 1, 0): the conductivity mass is 0.56, and α uses ⟨√m⟩² = 0.64. Summed over the polar modes, α is 0.99, and with a mean phonon of 21 meV the length √(ħ/2mω) is 16.7 Å. The polaron is bound by 21.5 meV, and its mass is 0.69. With the band's anisotropy, the coupling is taken to add to the polaron's mass as α = 1.22 would in a round band. By direction and band, the masses run from about 0.33 to 2.2 or more, so one mass stands for them only roughly. Another valley at a point near k = (0.14, 0.99, 0.38), 0.06 eV further from the gap, is left out.", "In this method a strain lowers the structure's energy, so it is mechanically unstable, and these values are for it undistorted.", "With so narrow a calculated gap, ε∞ and a light band's mass can be far off, and the polarons' values with them.", "The remaining notes are on the crystal's structure and ground state.", "The crystal's relaxation moved far from the starting structure.", "At its size, the gap in r²SCAN+rVV10 is typically 20 to 40% too narrow, by our tests, and can be under half the real one."]}, "run_times": {"this_property": ["r²SCAN+rVV10 finite-difference Γ-point phonons with their ground state (10 atoms, 135 k-points): 2.7 min on 16 vCPUs (AMD EPYC).", "r²SCAN DFPT permittivity and Born charges with their ground state (10 atoms, 135 k-points, 288-point k-mesh for the density and further k-points of its own for the field's response): 4.1 min on 4 vCPUs (AMD EPYC 9R45).", "r²SCAN+rVV10 single point with band energies, 2 runs (10 atoms, 36 k-points, bands at 99 k-points): 15 to 17 s each on 16 vCPUs (AMD EPYC).", "r²SCAN+rVV10 single point with band energies, 5 runs (10 atoms, 36 k-points): from 17 s (bands at 1 k-point) to 24 s (bands at 17 k-points) on 4 vCPUs (AMD EPYC), summing to 1.7 min.", "Together these used 76 vCPU-minutes."]}}